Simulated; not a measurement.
{"formula": "WF5", "space_group": "C2/c", "property": "dielectric response", "method": {"name": "r²SCAN+U+rVV10 (U = 3 eV on W) finite displacements for the vibrations and the Born charges, by forces and Berry phases, and HSE06 perturbation theory for the electronic permittivity, at 0 K, in its magnetic order", "program": "dft", "known_error": "In our tests of this method on magnetic insulators in which HSE06 gave a value, most of them with a U, the electronic permittivity was typically 5% from the measured one (12 crystals, whose mean errors reached 10%), and the static one typically 7% (15, many measured at room temperature, whose mean errors reached 21%), but no tested crystal was made of layers or chains or had a moment on a 4d or 5d metal."}, "notes": ["Perturbation theory here doesn't take r²SCAN with spin, so the electronic permittivity is HSE06's, on the same structure.", "The indices and the reflectance, at normal incidence, hold well below the gap and above the vibrations, and the polarisability is by Clausius and Mossotti's relation. A single permittivity is a mean over directions, and the single index and the reflectance follow from the mean electronic permittivity. The principal indices are listed lowest first, and the birefringence is their spread.", "Tensors have x along a and y in the plane of a and b, and a Born tensor is that of the atom at its site's listed position, with a row for each direction of the field. An element's sites are numbered in the structure's order.", "The listed frequencies are harmonic, at Γ and transverse, with each degenerate set given once. Stability away from Γ wasn't calculated.", "The values leave out spin–orbit coupling.", "The remaining notes are on the crystal's structure and ground state.", "The magnetic orders were compared without spin–orbit coupling, which is strong on W, and can change which is lowest.", "r²SCAN+U+rVV10 can choose the wrong magnetic order, or give one to a crystal that really has none.", "A U can give moments to a compound with one d electron that really has none, as it does the metal SrVO₃, and VO₂, whose ions really pair."], "caution": "The crystal's structure or ground state is in some doubt; see the notes after the results.", "structure": {"cell": {"a": 5.239, "b": 9.047, "c": 7.238, "beta": 107.24}, "sites": [["W", "4c", 0.25, 0.25, 0], ["F", "4e", 0, 0.6734, 0.25], ["F", "8f", 0.0372, 0.1548, 0.4503], ["F", "8f", 0.178, 0.4076, 0.1415]], "relaxed_in": "r²SCAN+U+rVV10 (U = 3 eV on W)", "starting_structure": "a calculated one from the Materials Project"}, "values": {"static_permittivity": 5.5, "electronic_permittivity": 2.39, "ionic_permittivity": 3.11, "refractive_index": 1.55, "principal_refractive_indices": [1.495, 1.541, 1.605], "birefringence": 0.11, "reflectance_below_the_gap": 0.046, "electronic_polarisability_Å3_per_formula_unit": 6.21, "static_permittivity_tensor": [[4.79, 0, 1.94], [0, 4.31, 0], [1.94, 0, 7.41]], "electronic_permittivity_tensor": [[2.4, 0, 0.07], [0, 2.23, 0], [0.07, 0, 2.55]], "born_charges_e": [{"site": "W", "mean": 5.02, "tensor": [[5.23, 0.08, 0.05], [0.23, 4.49, 0.36], [0.1, 0.01, 5.33]]}, {"site": "F1", "mean": -1.24, "tensor": [[-0.85, 0, -0.87], [0, -0.44, 0], [-0.92, 0, -2.44]]}, {"site": "F2", "mean": -0.95, "tensor": [[-1.51, 0.54, 0.22], [0.56, -0.77, -0.1], [0.19, -0.09, -0.57]]}, {"site": "F3", "mean": -0.93, "tensor": [[-0.68, 0.33, 0.19], [0.33, -1.25, -0.49], [0.22, -0.51, -0.87]]}], "infrared_active_frequencies_cm-1": [59, 61, 95, 109, 128, 147, 150, 154, 197, 234, 250, 265, 394, 470, 628, 648, 663, 689], "permittivity_that_each_adds": [0.02, 0.13, 0.0, 0.06, 0.16, 0.43, 0.05, 1.19, 0.04, 0.0, 0.17, 0.01, 0.03, 0.41, 0.07, 0.12, 0.19, 0.04], "other_optical_frequencies_cm-1": [57, 100, 103, 135, 146, 181, 266, 307, 310, 320, 444, 471, 588, 730, 731], "highest_polar_longitudinal_frequency_cm-1": 748}, "measured": ["Measured on WF5 (C2/m): highest zone-centre phonon 751 cm⁻¹ (powder, 295 K, ATR infrared spectroscopy)."], "ground_state": {"method": "r²SCAN+U+rVV10", "program": "dft", "energy_above_hull_meV_per_atom": 66, "magnetic_order": "ferromagnetic", "kind_of_order_is_decided_in_this_method": false}, "notes_on_the_results": {"notes": ["Of the 3.11 that the ions add to the mean permittivity, 1.19 comes from the vibration at 154 cm⁻¹ (kinetic energy 73% F and 27% W), 0.43 from that at 147 cm⁻¹ (79% F and 21% W) and 0.41 from that at 470 cm⁻¹ (95% F). The lowest vibration that adds 0.1 or more is at 61 cm⁻¹ (57% W and 43% F), and adds 0.13. The polar vibrations' mean frequency, weighted by what each adds and taken over inverse squares, is 154 cm⁻¹.", "The lowest optical vibration's kinetic energy is 100% F, and the highest one's 100% F.", "The structure's symmetry forbids piezoelectricity.", "For comparison, the crystal was relaxed again and calculated wholly in PBEsol, with a U of 6.2 eV on W, without dispersion forces. Its volume there is 25.6% larger. Its gap on the k-mesh is then 2.44 eV. That gives a mean electronic permittivity of 2.10 and a static one of 4.30, with the lowest vibration at 28 cm⁻¹. That relaxation, and any run in PBEsol with phonons or Berry phases, count in this record's times, but not in its values.", "The remaining notes are on the crystal's structure and ground state.", "The crystal's relaxation began in space group P2_1/c with 24 atoms in the primitive cell, and ended within 0.03 Å of the higher symmetry of space group C2/c.", "Another structure of this formula, one built by analogy with a form of MoF₅, in space group C2/m, lies 62 meV per atom below the crystal.", "The magnetic order is undecided, since the lowest states are too close to rank with confidence.", "The gap in r²SCAN+U+rVV10 may be too narrow, but a U on Mo or W can also open a gap in a crystal that is really a metal."]}, "run_times": {"this_property": ["r²SCAN+U+rVV10 finite-difference Γ-point phonons with their ground state (12 atoms, 100 k-points, spin-polarised): 3.1 min on 16 vCPUs (Intel Xeon).", "r²SCAN+U+rVV10 single point with Berry-phase polarisation, 20 runs (12 atoms, 144 k-points, spin-polarised): 5 to 29 s each on 16 vCPUs, summing to 7.0 min.", "HSE06 single point (12 atoms, 24 k-points, spin-polarised): 4.9 min on 16 vCPUs (Intel Xeon).", "HSE06 DFPT permittivity and Born charges with their ground state (12 atoms, 24 k-points, spin-polarised): 47 min on 16 vCPUs (Intel Xeon).", "PBEsol+U single point, 5 runs (spin-polarised): from 7 s (24 atoms, 12 k-points, light settings) to 56 s (24 atoms, 36 k-points) on 4 vCPUs, summing to 1.8 min.", "PBEsol+U search for the lowest filling of the orbitals, 2 runs (24 atoms, spin-polarised, light settings): 6 s (6 k-points) and 7.8 min (12 k-points) on 4 vCPUs.", "PBEsol+U relaxation, 3 runs (24 atoms, spin-polarised): from 12 s (24 k-points, 2 steps) to 38 s (36 k-points, 17 steps) on 16 vCPUs (Intel Xeon), summing to 67 s.", "PBEsol+U single point with band energies, 3 runs (12 atoms, 192 k-points, spin-polarised): from 10 s (bands at 46 k-points) to 18 s (bands at 10 k-points) on 16 vCPUs, summing to 42 s.", "PBEsol+U DFPT Γ-point phonons, permittivity and Born charges with their ground state (12 atoms, 100 k-points, further k-points of its own for the field's response, spin-polarised): 94 s on 16 vCPUs (Intel Xeon).", "Together these used 18 vCPU-hours."]}}